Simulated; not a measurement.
{"material": "GaN with Mg on 8.33% of the cation sites and Hf on 8.33% of the cation sites, as a (0001) film at +2% biaxial strain", "series": ["GaN with 4 Mg on cation sites and 4 X on cation sites, in a cell of 48 formula units, as a film at +2% strain: the element X changes", "GaN with 4 Mg on cation sites and 4 Hf on cation sites, in a cell of 48 formula units, as a film: the strain changes", "GaN with 4 X on cation sites and 4 Hf on cation sites, in a cell of 48 formula units, as a film at +2% strain: the element X changes", "GaN with n Mg on cation sites and n Hf on cation sites, in a cell of 48 formula units, as a film at +2% strain: the number n changes"], "method": "Plane-wave PAW DFT in our DFT code, with static nuclei, in a neutral periodic cell of 48 formula units, Ga40Mg4Hf4N48. Structures were searched with the learned potential PET-MAD, which also proposed the steps, and relaxed on r²SCAN+rVV10's forces at the k-point (¼, ¼, ¼). Values in r²SCAN, PBEsol and LDA are each relaxed again in that functional, on its own lattice, and HSE06's are single points on the r²SCAN+rVV10 structures. Energies, gaps and charges are taken on four k-points that include Γ, after a search for lower electronic states, which also tries spin in the main method, and in the others if the gap is narrow. A gap is between the last filled and the first empty level there, a defect's included. The smooth cutoff is centred at 570 eV, or 510 eV in HSE06. The film is a bulk cell with no surfaces, whose plane is held at this strain from the same composition's stress-free wurtzite phase (positive is tensile). Its height is free. The cations are in one fixed quasi-random arrangement. Coordinations are Hoppe's effective ones, with their weighted bond lengths. The layered structure is the wurtzite's own cell, relaxed with each column's mean buckling held at zero, so it needn't be a minimum. Two cells' levels are lined up by the mean electrostatic potential at their N atoms. There is no vibrational, surface or interface energy.", "known_errors": ["The checks against measurements give mean differences, for r²SCAN+rVV10 unless another method is named. Our marks were set beforehand. A value's is in brackets, and changes between compositions or stresses have to be within 50% of their size, with 80% going the right way.", "The lattice constant a, against AlScN and GaScN films: 0.8% off on 13 values (mark 1%); the changes are 31% off; 9 of 9 go the right way. This met our marks.", "The ratio c/a, against AlScN, AlBN, GaScN and ZnMgO films: 0.9% off on 20 values (mark 1.5%); the changes are 33% off; 12 of 12 go the right way. This met our marks.", "The HSE06 gap, against AlScN, AlBN, AlYN and ZnMgO films: 12% off on 13 values (mark 10%); the changes are 39% off; 7 of 8 go the right way. This missed our marks.", "The dopant's share past which rock salt is lower than wurtzite, against where it first appears in films: 33% off on 4 values (mark 25%). This missed our marks. It's 49% against 35 to 40% in AlScN, 37% against 58% in ZnMgO, and 19% against 30% in AlCrN.", "Other dopants weren't checked, nor the effects of vacancies or strain.", "VASP's r²SCAN+rVV10 differs by 1% on 7 energies (of 339 meV per formula unit on average).", "In undoped crystals, on 33 energies (of 350 meV per formula unit on average), the differences from the RPA are 3% for r²SCAN+rVV10, 5% for r²SCAN, 9% for PBEsol, 6% for LDA and 4% for HSE06.", "A doped cell's stress-free phases are searched twice, the second time harder. So a lower form may remain.", "Another quasi-random arrangement of the dopants changed 36 energies between phases by 5% on average, and 27 meV per formula unit at most."], "energy_over_the_wurtzite_phase_meV_per_formula_unit": {"layered hexagonal (held flat)": {"r²SCAN+rVV10": 342.4, "r²SCAN": 345.7, "PBEsol": 325.1, "LDA": 338.1, "HSE06": 351.3, "methods_agree_on_the_sign": "yes"}}, "lowest_of_these": {"r²SCAN+rVV10": "wurtzite", "r²SCAN": "wurtzite", "PBEsol": "wurtzite", "LDA": "wurtzite", "HSE06": "wurtzite"}, "changes": {"from": "GaN with Mg on 8.33% of the cation sites and Hf on 8.33% of the cation sites, as a (0001) film at 0% biaxial strain", "the layered hexagonal (held flat) phase's energy over the wurtzite phase's, in meV per formula unit": {"r²SCAN+rVV10": -96.8, "r²SCAN": -90.3, "PBEsol": -92.5, "LDA": -99.0, "HSE06": -91.8, "methods_agree_on_the_sign": "yes"}, "the wurtzite phase's gap, in eV": {"r²SCAN+rVV10": -0.21, "r²SCAN": -0.21, "PBEsol": -0.2, "LDA": -0.2, "HSE06": -0.22, "methods_agree_on_the_sign": "yes"}, "the wurtzite phase's last filled and first empty levels, in eV": {"HSE06": [0.07, -0.15]}}, "phases": {"wurtzite": {"search": "PET-MAD relaxed 17 starts, of which 17 kept this phase, and r²SCAN+rVV10 refined 1.", "r²SCAN+rVV10": {"a_A": 3.293, "c_A": 5.12, "c_over_a": 1.555, "mean_u": 0.3868, "least_and_most_buckling_of_a_column_A": [0.4, 0.63], "volume_per_cation_site_A3": 24.04, "by_element": {"Ga": {"coordination": 4.0, "bond_A": 1.968, "bader_charge_e": 1.65}, "Mg": {"coordination": 4.0, "bond_A": 2.084, "bader_charge_e": 1.7}, "Hf": {"coordination": 4.0, "bond_A": 2.057, "bader_charge_e": 2.35}, "N": {"coordination": 3.9, "bond_A": 1.983, "bader_charge_e": -1.71}}, "mean_stress_in_the_plane_GPa": 7.2}, "r²SCAN": {"a_A": 3.3, "c_A": 5.134}, "PBEsol": {"a_A": 3.298, "c_A": 5.13}, "LDA": {"a_A": 3.267, "c_A": 5.083}, "gap_eV": {"r²SCAN+rVV10": 2.06, "r²SCAN": 2.06, "PBEsol": 1.6, "LDA": 1.81, "HSE06": 2.89}}, "layered hexagonal (held flat)": {"r²SCAN+rVV10": {"a_A": 3.293, "c_A": 4.791, "c_over_a": 1.455, "mean_u": 0.5, "least_and_most_buckling_of_a_column_A": [0.0, 0.0], "volume_per_cation_site_A3": 22.5, "by_element": {"Ga": {"coordination": 3.3, "bond_A": 1.904, "bader_charge_e": 1.69}, "Mg": {"coordination": 3.8, "bond_A": 2.038, "bader_charge_e": 1.71}, "Hf": {"coordination": 4.2, "bond_A": 2.051, "bader_charge_e": 2.36}, "N": {"coordination": 3.4, "bond_A": 1.923, "bader_charge_e": -1.75}}, "mean_stress_in_the_plane_GPa": -8.6}, "r²SCAN": {"a_A": 3.3, "c_A": 4.826}, "PBEsol": {"a_A": 3.298, "c_A": 4.803}, "LDA": {"a_A": 3.267, "c_A": 4.754}, "gap_eV": {"r²SCAN+rVV10": 1.88, "r²SCAN": 1.84, "PBEsol": 1.4, "LDA": 1.65, "HSE06": 2.68}, "last_filled_and_first_empty_levels'_shifts_from_the_wurtzite_phase_eV": {"HSE06": [0.5, 0.29]}}}, "r²SCAN+rVV10_structure_of_the_wurtzite_phase": {"cell_A": [[9.879, 0.0, 0.0], [0.0, 11.408, 0.0], [0.0, 0.0, 10.241]], "fractional_positions": {"Ga": "0.9994 0.9991 0.9988; 0.1665 0.2467 0.9984; 0.0019 0.1622 0.2517; 0.1640 0.4082 0.2503; 0.9993 0.9986 0.5027; 0.1653 0.2448 0.5033; 0.9996 0.1662 0.7503; 0.1660 0.4135 0.7500; 0.0050 0.5022 0.9955; 0.1607 0.7552 0.9957; 0.0014 0.6716 0.2547; 0.1627 0.9235 0.2536; 0.9970 0.5003 0.5061; 0.1610 0.7577 0.5053; 0.0007 0.6688 0.7486; 0.1666 0.9195 0.7502; 0.3331 0.9994 0.9994; 0.5015 0.2495 0.9987; 0.3323 0.1672 0.2516; 0.5000 0.4042 0.2519; 0.5012 0.2425 0.5045; 0.3349 0.1620 0.7507; 0.3336 0.4933 0.9999; 0.4996 0.7557 0.9916; 0.5026 0.9282 0.2549; 0.5030 0.7581 0.5072; 0.4976 0.9186 0.7506; 0.8321 0.2455 0.9951; 0.6658 0.1597 0.2521; 0.6685 0.9981 0.5040; 0.8333 0.2453 0.5046; 0.6649 0.1661 0.7514; 0.8345 0.4172 0.7535; 0.6616 0.4984 0.9909; 0.8392 0.7534 0.9953; 0.8343 0.9237 0.2525; 0.6715 0.4991 0.5093; 0.8363 0.7530 0.5052; 0.6694 0.6693 0.7503; 0.8356 0.9178 0.7522", "Mg": "0.3325 0.0016 0.4990; 0.5000 0.4124 0.7486; 0.3313 0.6683 0.7569; 0.6670 0.0002 0.9953", "Hf": "0.3286 0.6704 0.2277; 0.3316 0.4991 0.4940; 0.8363 0.4129 0.2416; 0.6690 0.6715 0.2448", "N": "0.9992 0.0020 0.1907; 0.1635 0.2474 0.1902; 0.9985 0.1651 0.4424; 0.1545 0.4122 0.4409; 0.9991 0.0025 0.6925; 0.1656 0.2480 0.6937; 0.9997 0.1661 0.9416; 0.1667 0.4145 0.9432; 0.0090 0.5055 0.1901; 0.1545 0.7593 0.1901; 0.9987 0.6646 0.4439; 0.1567 0.9152 0.4399; 0.0000 0.4995 0.6955; 0.1589 0.7553 0.6931; 0.0011 0.6655 0.9408; 0.1654 0.9185 0.9434; 0.3317 0.0016 0.1941; 0.5021 0.2444 0.1922; 0.3320 0.1777 0.4385; 0.5116 0.4129 0.4439; 0.3312 0.9988 0.6985; 0.4996 0.2393 0.6908; 0.3331 0.1670 0.9442; 0.4975 0.4163 0.9504; 0.3327 0.4884 0.2032; 0.5020 0.7626 0.1894; 0.3327 0.6756 0.4341; 0.5091 0.9152 0.4420; 0.3235 0.4970 0.6867; 0.5077 0.7524 0.6944; 0.3305 0.6641 0.9719; 0.4914 0.9145 0.9402; 0.6689 0.9997 0.1967; 0.8343 0.2408 0.1905; 0.6693 0.1650 0.4432; 0.8343 0.4152 0.4417; 0.6695 0.9996 0.6953; 0.8340 0.2518 0.6940; 0.6666 0.1754 0.9396; 0.8354 0.4179 0.9505; 0.6593 0.4969 0.1899; 0.8422 0.7554 0.1905; 0.6691 0.6655 0.4437; 0.8345 0.9158 0.4436; 0.6763 0.5045 0.6960; 0.8350 0.7511 0.6938; 0.6680 0.6676 0.9484; 0.8426 0.9129 0.9401"}}, "run_times": ["one phase's search with PET-MAD, and its r²SCAN+rVV10 relaxations in our DFT code, 2 runs (96 atoms): 146 to 188 s each on 8 vCPUs (AMD EPYC).", "one phase's r²SCAN+rVV10 relaxations in our DFT code as a clamped film, with starts and steps from PET-MAD (96 atoms): 197 s on 8 vCPUs (Intel Xeon).", "one route's r²SCAN+rVV10 relaxations and elastic bands in our DFT code, with starts and steps from PET-MAD (96 atoms): 711 s on 8 vCPUs (AMD EPYC 9755).", "r²SCAN+rVV10 single points in our DFT code, with a search for lower electronic states and Bader charges (96 atoms): 626 s on 8 vCPUs (AMD EPYC 9755).", "the phases, bands and saddle relaxed again in r²SCAN, in our DFT code, with steps from PET-MAD (96 atoms): 748 s on 8 vCPUs (AMD EPYC 9755).", "r²SCAN single points in our DFT code, with a search for lower electronic states (96 atoms): 308 s on 8 vCPUs (AMD EPYC 9755).", "the phases, bands and saddle relaxed again in PBEsol, in our DFT code, with steps from PET-MAD (96 atoms): 419 s on 8 vCPUs (AMD EPYC 9755).", "PBEsol single points in our DFT code, with a search for lower electronic states (96 atoms): 99 s on 8 vCPUs (AMD EPYC 9755).", "the phases, bands and saddle relaxed again in LDA, in our DFT code, with steps from PET-MAD (96 atoms): 478 s on 8 vCPUs (AMD EPYC 9755).", "LDA single points in our DFT code, with a search for lower electronic states (96 atoms): 76 s on 8 vCPUs (AMD EPYC 9755).", "HSE06 single points in our DFT code, with a search for lower electronic states (96 atoms): 34 s on one H100."]}